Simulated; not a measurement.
{"formula": "Mg3CoRh2Sn3", "space_group": "P-62m", "property": "magnetic ordering temperature, exchange couplings and magnons", "method": {"name": "r²SCAN linear response, with a classical Monte Carlo", "program": "The DFT code and UppASD 6.0.2"}, "notes": ["The spins are turned slightly, with all the electrons free to relax, and the energy is mapped on E = −Σ J e·e over pairs of unit vectors, so a positive J favours parallel spins.", "The model leaves out anisotropy, which can hold a collinear order against a small gain.", "The Curie–Weiss temperature is much rougher than an ordering temperature, and can have the wrong sign where couplings compete.", "A coupling's neighbours are the number of such pairs that an atom of its first site has, on average.", "The values leave out spin–orbit coupling.", "The remaining notes are on the crystal's structure and ground state.", "r²SCAN puts the magnetic metals Cr, Fe and Co too low in energy beside many of their compounds, so one that has been made can seem unstable, most of all where that element is among its competing phases.", "r²SCAN can give a metal moments that are too large, or that the real one lacks, and can choose the wrong order."], "caution": "Some of these results are doubtful; see the notes after them.", "structure": {"cell": {"a": 7.45, "c": 3.271}, "sites": [["Mg", "3f", 0.3886, 0, 0], ["Co", "1a", 0, 0, 0], ["Rh", "2d", "1/3", "2/3", 0.5], ["Sn", "3g", 0.7243, 0, 0.5]], "relaxed_in": "r²SCAN", "starting_structure": "a calculated one from the Alexandria database"}, "values": {"curie_temperature_K": null, "mean_field_temperature_K": null, "curie_weiss_temperature_K": 240, "model_keeps_the_order": false, "magnon_bandwidth_meV": null, "mean_spins_with_what_they_induce_μB": {"Co": 0.77}, "chief_couplings": [{"pair": "Co–Co", "distance_Å": 3.27, "neighbours": 2, "J_meV": 25.8}, {"pair": "Co–Co", "distance_Å": 6.54, "neighbours": 2, "J_meV": 0.8}, {"pair": "Co–Co", "distance_Å": 7.45, "neighbours": 6, "J_meV": 2.0}, {"pair": "Co–Co", "distance_Å": 9.81, "neighbours": 2, "J_meV": 1.4}]}, "ground_state": {"method": "r²SCAN", "program": "dft", "energy_above_hull_meV_per_atom": 72, "magnetic_order": "ferromagnetic", "kind_of_order_is_decided_in_this_method": false}, "notes_on_the_results": {"notes": ["In this calculation it is a metal.", "All of one atom's couplings add up to: Co +62.1 meV. The model fades them out between 12 and 24 Å, and each sum is of the faded ones, though the chief couplings are given whole.", "Cooled in UppASD, the model ends in a spiral or canted state, 1.5 meV per spin below this order. That gain is 4.5% of the cooled state's energy. In that state the Co–Co pairs at 7.45 Å that are parallel in this order have a mean cosine of +0.67, and the Co–Co pairs at 12.90 Å that are parallel in this order have a mean cosine of +0.17.", "In a classical Monte Carlo (UppASD) the cooled state orders at 102 K, against 252 K in mean field. Since that state isn't the collinear order that was calculated, neither of its temperatures is given as a value. In one direction its order has next to no stiffness, since its layers or chains are hardly coupled or since couplings cancel, and a lone layer or chain of such spins never quite orders. So the Monte Carlo's figure is only an estimate: the temperature at which the order spreads across the finite sample that was simulated, or across one of its layers. Whether and where the real crystal orders would depend on its anisotropy and on quantum fluctuations, which are left out.", "The response is on a k-mesh of 735 points, with a smearing of 0.1 eV.", "A metal's distant couplings converge slowly. In our test on 142 metals of up to 16 atoms, by the force theorem, a k-mesh 1.5 times as fine, with the couplings faded out by 36 Å, changed the mean-field temperature by a median 1%. It changed those stiffnesses and magnon speeds that we would give as values by a median 3%, and one in ten by over 14%, and it reversed the order's stability against small turns in 9 of the metals.", "The remaining notes are on the crystal's structure and ground state.", "The magnetic order is undecided, since the lowest states are too close to rank with confidence."]}, "run_times": {"this_property": ["r²SCAN single point (9 atoms, 128 k-points, spin-polarised, light settings): 10 s on 4 vCPUs (AMD EPYC).", "r²SCAN single point with exchange couplings (9 atoms, 735 k-points, spin-polarised): 19 min on 8 vCPUs (Intel Xeon).", "UppASD, classical Heisenberg Monte Carlo temperature scan with the model's ground state (1 spin and 187 couplings per cell, supercells of some thousands of spins): 2.7 min on 2 vCPUs (Intel Xeon).", "Together these used 2.7 vCPU-hours."]}}